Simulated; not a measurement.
{"material": "amorphous In₃₆Zn₃₆Ge₂₈ oxide", "nominal_atomic_percent": {"Ge": 11.38, "In": 14.63, "O": 59.35, "Zn": 14.63}, "how_its_cells_were_made": "The learned potential PET-MAD-S 1.6 cooled 6 melts of about 96 atoms (starting temperature 3500 to 3900 K) at 76 to 86 K/ps, with its pressure corrected to DFT's, to 45% of their starting temperature, and then to 300 K in a few ps. VASP, in r²SCAN+rVV10 without spin, then relaxed each glass's atoms and volume at 0 K. Springs kept the hot anions from pairing. So fast a quench leaves more disorder than a real glass has, and the composition may really crystallise or unmix.", "cell": "Number 6 of 6. One cell's values scatter about the glass's.", "atoms_in_the_cell": {"Ge": 11, "In": 14, "O": 57, "Zn": 14}, "structure": {"method": "A learned potential's quench, last relaxed in r²SCAN+rVV10 by our DFT code.", "cubic_cell_side_angstrom": 10.739, "positions_angstrom": {"Ge": [[0.78, 5.7, 7.13], [6.69, 0.35, 4.7], [7.75, 0.84, 9.38], [2.15, 6.62, 0.78], [0.02, 1.77, 2.59], [6.76, 5.09, 4.77], [7.32, 8.9, 7.37], [4.15, 0.27, 1.54], [3.33, 1.5, 9.42], [0.08, 7.77, 2.46], [9.69, 9.17, 10.7]], "In": [[5.85, 5.62, 7.75], [5.77, 3.15, 2.63], [10.4, 5.26, 10.33], [7.42, 3.82, 10.54], [7.53, 0.16, 1.72], [2.97, 1.26, 4.12], [6.03, 8.07, 4.48], [2.81, 3.63, 1.11], [10.72, 1.53, 10.34], [3.54, 4.43, 5.64], [9.54, 7.04, 5.02], [8.92, 3.74, 7.74], [3.08, 7.48, 3.9], [4.16, 10.26, 6.71]], "O": [[7.35, 2.28, 8.23], [7.09, 10.41, 8.22], [7.54, 4.23, 3.3], [10.09, 3.03, 3.6], [1.07, 2.46, 1.29], [3.16, 5.55, 1.83], [5.73, 4.32, 0.97], [0.02, 10.26, 6.84], [0.46, 10.01, 10.33], [0.93, 0.68, 3.59], [3.5, 9.08, 8.34], [9.6, 3.33, 9.97], [10.17, 6.26, 3.09], [3.95, 8.57, 5.46], [9.44, 0.82, 8.85], [7.01, 9.76, 3.55], [7.67, 6.64, 4.11], [4.93, 7.17, 3.05], [10.56, 5.36, 5.7], [9.37, 7.98, 9.46], [0.38, 6.93, 0.69], [5.21, 4.2, 4.33], [4.74, 3.87, 7.25], [6.5, 7.67, 8.24], [3.55, 10.32, 3.0], [7.2, 1.75, 0.08], [3.96, 2.06, 2.15], [9.59, 1.05, 1.52], [3.02, 7.84, 10.66], [5.97, 7.16, 0.01], [9.6, 8.81, 1.7], [7.74, 4.11, 5.92], [1.64, 1.56, 8.93], [1.13, 7.39, 7.45], [10.35, 2.52, 6.63], [6.35, 9.52, 6.0], [4.44, 1.06, 8.18], [3.71, 3.09, 10.03], [2.38, 0.38, 5.91], [2.31, 3.17, 4.54], [5.85, 6.27, 5.79], [4.0, 6.29, 8.38], [8.11, 1.05, 5.46], [8.2, 10.12, 10.64], [1.94, 4.4, 7.31], [3.13, 0.33, 0.04], [1.83, 5.08, 10.42], [8.79, 8.25, 6.64], [10.19, 5.39, 8.27], [1.86, 7.84, 2.32], [5.2, 1.06, 5.43], [7.47, 5.03, 8.83], [2.58, 6.23, 5.44], [5.64, 10.46, 0.97], [0.08, 8.5, 4.19], [6.91, 1.55, 3.26], [8.51, 5.56, 0.53]], "Zn": [[1.11, 1.27, 7.11], [3.14, 4.61, 8.84], [2.22, 9.38, 9.82], [4.68, 7.86, 9.53], [5.22, 6.2, 1.43], [5.74, 2.25, 7.18], [10.4, 8.62, 7.82], [8.39, 2.77, 4.49], [9.28, 0.77, 6.9], [0.7, 10.09, 5.04], [0.48, 3.54, 5.12], [3.12, 7.49, 7.03], [7.65, 6.92, 9.92], [8.5, 5.65, 2.41]]}}, "density": {"method": "The volume that VASP's r²SCAN+rVV10 gave after the learned potential's quench.", "known_error": "It was 4% from the measured density (root mean square) in 45 oxide glasses and dense films.", "g_per_cm3": 5.68}, "thermal_conductivity": {"method": "Calculated by the harmonic theory of Allen and Feldman, in r²SCAN+rVV10 without spin, by our plane-wave PAW DFT code. That relaxed the cell's atoms again at its volume, to 0.003 eV/Å, and found its force constants by perturbation theory, at 500 eV and Γ. They were interpolated to 4×4×4 wavevectors, with the long-ranged forces of the Born charges. A mode's diffusivity sums its couplings to the others by the heat flux, and we gave that sum's delta function a Gaussian's standard deviation of 1 meV, which is four spacings of the lower half of the modes. The modes have Bose–Einstein statistics, and the structure is frozen at every temperature. Anharmonicity, the long free paths of sound waves, any electrons' heat and a film's interfaces are left out.", "known_error": "It usually reads low, and it failed its check on films. For about 55 bulk oxide glasses at room temperature, it gave a median 0.8 of the measured value, and 0.65 to 1.1 for eight in ten. About a quarter of those were measured as diffusivities, which we multiplied by our own heat capacities. For 19 oxide and nitride films the median was 0.8 too, but that range was 0.5 to 1.6, and it predicted the changes between one laboratory's films no better than assuming none. In–Zn and In–Ga–Zn oxides read 0.45 to 0.75, and no oxide of Hf or Zr could be checked. Other temperatures are nearly unchecked, and the cold values can be much lower still, as Si₃N₄'s was at 100 K.", "at_300_k_w_per_m_k": 0.692, "along_x_y_and_z_at_300_k_w_per_m_k": [0.666, 0.668, 0.741], "by_temperature_w_per_m_k": {"100 K": 0.416, "150 K": 0.531, "200 K": 0.606, "250 K": 0.657, "300 K": 0.692, "400 K": 0.734, "500 K": 0.757, "600 K": 0.771}}, "dielectric_response": {"method": "Perturbation theory in r²SCAN+rVV10 by our DFT code, on a shifted 2×2×2 mesh, with the ions' part from the harmonic modes at Γ. One soft mode can dominate that part in a cell.", "known_error": "These weren't themselves checked against measurements. In 356 oxide cells both constants were a median 2% above those of a method in VASP, whose static constant erred by about 25% against measured oxides. That one was 1.6 to 1.8 times too high for five of nine films with much La or Zr, and only 0.4 to 0.6 of the four highest measured constants, those of Nb₂O₅, SrTa₂O₆, LaLuO₃ and a bismuth borate.", "electronic_dielectric_constant": 3.88, "static_dielectric_constant": 12.6, "mean_born_charges_e": {"Ge": 3.43, "In": 3.22, "O": -1.98, "Zn": 2.15}}, "run_times": ["r²SCAN+rVV10 relaxation, perturbation theory with a field and Allen–Feldman sums in our DFT code (96 atoms): 605 s on 16 vCPUs (AMD EPYC)."]}